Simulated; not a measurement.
{"formula": "HfTa6Sn6", "space_group": "P6/mmm", "property": "optical response and colour of a metal", "method": {"name": "r²SCAN", "program": "dft", "known_error": "In our tests on 21 metals, its reflectance near 633 nm missed the measured one by 4 percentage points in the median, but by 19 to 28 in copper, TiN and AuAl₂, and in an earlier test by 38 in VN."}, "notes": ["The spectrum is that of independent particles, without local fields or spin–orbit coupling. The free electrons' damping isn't calculated, but taken as 0.1 eV. The transitions between bands are smeared by 0.1 eV, and their lifetimes, which would smooth peaks and dips, are left out.", "A reflectance is a flat surface's at normal incidence, and the colour is that of its mirror reflection in daylight. They and ε are means over polarisations. The film is free-standing and has that mean ε, and the sunlight is AM1.5G. The sphere is far smaller than the wavelength, and a value for a range is a mean over photon energy.", "The lowest plasmon is taken as the first energy at which ε₁ rises through zero with an ε₂ under 2, or under 5 if that zero is sharp. The strongest peak of energy loss can lie far higher. Over 8 eV ε₁ often grazes zero, so the plasmon can be many eV wide, and another zero could have counted. Its energy hasn't been tested against measurement.", "The remaining notes are on the crystal's structure and ground state.", "r²SCAN puts grey tin, the reference for Sn, about 0.1 eV per atom too far below white tin, the metal (against the real difference in Mehl et al., arXiv:2010.07168). So a metal's formation energy can be about 0.1 eV too high for each Sn atom, as our fit to measured intermetallics also finds, with a wide scatter. That changes its energy above the hull only where elemental Sn is a competing phase."], "values": {"unscreened_plasma_energy_of_free_electrons_eV": 2.91, "least_unscreened_plasma_energy_over_polarisations_eV": 2.53, "polarisation_of_plasmon_and_onset": "across c", "lowest_plasmon_eV": 17.93, "interband_onset_eV": null, "reflectance_percent": {"450 nm": 48, "550 nm": 50, "633 nm": 53, "650 nm": 54}, "permittivity_at_633_nm": {"ε1": 2.1, "ε2": 21}, "interband_ε2": {"0.5 eV": 40, "0.75 eV": 45, "1 eV": 38, "1.25 eV": 28, "1.5 eV": 30, "2 eV": 20, "3 eV": 17, "5 eV": 14}, "colour_CIELAB": {"L*": 76, "a*": 1, "b*": 2, "C*": 3}, "sunlight_absorbed_by_an_opaque_piece_percent": 45, "daylight_through_a_10_nm_film_percent": 23, "width_of_hyperbolic_range_eV": 0.0, "absorption_of_a_small_sphere_in_water_um2_per_um3": {"400 to 700 nm": 13, "700 to 1350 nm": 4.5}, "mean_interband_ε2_from_800_to_2500_nm": 36}, "structure": {"cell": {"a": 5.703, "c": 9.556}, "sites": [["Hf", "1a", 0, 0, 0], ["Ta", "6i", 0.5, 0, 0.2477], ["Sn", "2c", "1/3", "2/3", 0], ["Sn", "2d", "1/3", "2/3", 0.5], ["Sn", "2e", 0, 0, 0.3231]], "relaxed_in": "r²SCAN", "starting_structure": "a guess, made by putting other elements into another crystal's structure, and relaxing or resizing it with learned potentials"}, "ground_state": {"method": "r²SCAN", "program": "dft", "energy_above_hull_meV_per_atom": 1, "magnetic_order": "none"}, "notes_on_the_results": {"notes": ["The free electrons' plasma energy is 2.91 eV (3.1 across c and 2.5 along c). The plasmon is given for light polarised across c, where the crystal conducts best. That polarisation's ε₁ first rises through zero at 0.49 eV, but with an ε₂ of 44 that is too damped to count as a plasmon. The lowest zero that is sharp, or has little loss, is the plasmon at 17.93 eV.", "For light polarised across c, the ε₂ of the transitions between bands is already over 1 at 0.3 eV, the lowest energy that is looked at, so no onset is given. A clear window, in which it stays under 1 just above the plasmon, is looked for only where the plasmon lies under 5 eV.", "The absorption of a small sphere of it in water has no strong, clear peak between 0.5 and 5 eV, but rises to 36 μm² per μm³ by 5 eV. The sphere's plasmon needs ε₁ near −3.5 and a small ε₂.", "From 4.87 eV to 5.54 eV, ε₁ is negative for one polarisation and positive for another, and that is the widest of several such stretches. But to count as hyperbolic it has to be larger in size than ε₂ in both, and no such range is 0.05 eV wide. Within that stretch it comes nearest at 5.40 eV, where ε is −2.2 + 15i across c and 1.7 + 12i along c.", "The remaining notes are on the crystal's structure and ground state.", "Spin–orbit coupling takes the ground state's density of states at the Fermi level from 0.39 to 0.29 per eV per atom."]}, "run_times": {"this_property": ["r²SCAN single point with independent-particle optics (13 atoms, 320 k-points, 208 bands, k·p interpolation between the k-points): 2.2 min on 4 vCPUs (AMD EPYC)."]}}